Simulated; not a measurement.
{"formula": "Li4Zn(NH2)6", "space_group": "C222_1", "property": "band gap under pressure", "method": {"name": "r²SCAN, from cells of slightly less and more volume with the shape and atoms relaxed, at 0 K", "program": "dft", "known_error": "In our tests of r²SCAN on nine mostly stiff crystals without moments, the gap's dE/d ln V was on average 1.0 eV from the measured one and its dE/dP 7 meV per GPa, though a soft crystal's error per GPa can be many times that."}, "notes": ["The remaining notes are on the crystal's structure and ground state.", "The gap in r²SCAN is typically 20 to 30% too narrow, by our tests."], "structure": {"cell": {"a": 4.896, "b": 15.46, "c": 9.91}, "sites": [["Li", "4a", 0.0034, 0, 0], ["Li", "4b", 0, 0.3418, 0.25], ["Li", "4b", 0, 0.8409, 0.25], ["Li", "4b", 0, 0.9978, 0.25], ["Zn", "4b", 0, 0.1699, 0.25], ["N", "8c", 0.2028, 0.0867, 0.3738], ["N", "8c", 0.2387, 0.0812, 0.8683], ["N", "8c", 0.2492, 0.2529, 0.148], ["H", "8c", 0.0745, 0.2814, 0.6365], ["H", "8c", 0.0862, 0.4533, 0.3835], ["H", "8c", 0.0981, 0.4205, 0.8466], ["H", "8c", 0.1783, 0.2584, 0.0518], ["H", "8c", 0.2181, 0.1185, 0.4636], ["H", "8c", 0.2323, 0.1198, 0.9519]], "relaxed_in": "r²SCAN", "starting_structure": "a calculated one from the Materials Project"}, "values": {"gap_slope_with_pressure_meV_per_GPa": 115, "gap_slope_with_log_volume_eV": -2.49, "least_direct_gap_slope_with_log_volume_eV": -2.49, "hydrostatic_bulk_modulus_GPa": 21.7}, "ground_state": {"method": "r²SCAN", "program": "dft", "energy_above_hull_meV_per_atom": 0, "band_gap_eV": 3.36, "magnetic_order": "none"}, "notes_on_the_results": {"notes": ["With 2% less and more volume (steps of 0.02 in ln V), and the shape and atoms relaxed, the pressure changes by +0.46 and −0.41 GPa, which is a bulk modulus of 21.7 GPa. Each 1% of volume changes a by 0.42%, b by 0.20% and c by 0.38%.", "The r²SCAN gap changes by +51 meV when squeezed and by −49 meV when stretched, so dE/d ln V is −2.49 eV and dE/dP is 114.9 meV per GPa.", "The gap stays direct, so the least direct gap has nearly the same slope."]}, "run_times": {"this_property": ["r²SCAN relaxation in a fixed cell, 6 runs (46 atoms, 120 k-points): from 18 s (1 step) to 40 s (5 steps) on 16 vCPUs (AMD EPYC), summing to 2.9 min.", "r²SCAN single point with band energies, 3 runs (46 atoms, 45 k-points, bands at 17 k-points): 9 to 11 s each on 16 vCPUs (AMD EPYC), summing to 29 s.", "Together these used 54 vCPU-minutes."]}}